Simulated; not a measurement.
{"formula": "Sr3SiO", "space_group": "Pnma", "property": "phonon spectrum", "method": {"name": "harmonic phonons by finite displacements in r²SCAN+rVV10", "program": "The DFT code for the forces and phonopy 4.13 for the interpolation, with our own scripts for the force constants and sums", "known_error": "In our tests of r²SCAN on insulators without moments, the highest optical frequency at Γ, without any longitudinal shift, was typically 1.3% from the measured one (91 crystals) and the entropy at 298 K 1.2% (62), with nine in ten within about 6 and 4%, but one soft polar mode was 30% too low."}, "notes": ["The force constants are from frozen waves at 8 distinct wavevectors, on a superlattice that is at least 14 Å across.", "The LO–TO splitting is from Born charges and ε∞ found by perturbation theory with r²SCAN.", "The sums over the modes are given whether or not the crystal survives to each temperature, and leave out anharmonicity and thermal expansion.", "An instability between the calculated wavevectors could be missed, as could a weak one to a uniform strain.", "The Debye temperature is that of a Debye spectrum with the same mean frequency, and can lie far from the usual one, which rests on the sound waves.", "The dispersion's lines are in the reciprocal axes of the conventional cell, and run from Γ up to the wave that doubles the primitive cell. A point with * is interpolated, which is least sure for the lowest branches, and can make a real mode imaginary. At ζ = 0 the longitudinal modes have their shift for that direction.", "Wavevectors q are in the reciprocal axes of the conventional cell."], "caution": "The crystal's structure or ground state is in some doubt; see the notes after the results.", "structure": {"cell": {"a": 7.099, "b": 10.046, "c": 7.103}, "sites": [["Sr", "4c", 0.0069, 0.25, 0.0559], ["Sr", "8d", 0.2237, 0.0289, 0.7234], ["Si", "4c", 0.4811, 0.25, -0.0042], ["O", "4a", 0, 0, 0]], "relaxed_in": "r²SCAN+rVV10", "starting_structure": "a measured one from the Crystallography Open Database"}, "values": {"has_imaginary_modes": false, "highest_frequency_cm-1": 374, "optical_frequencies_at_gamma_cm-1": [33, 36, 38, 54, 58, 66, 77, 81, 89, 89, 90, 94, 96, 98, 104, 104, 116, 116, 118, 125, 138, 139, 144, 144, 145, 150, 153, 155, 156, 156, 161, 165, 167, 167, 168, 171, 182, 187, 200, 203, 206, 208, 212, 228, 231, 273, 276, 277, 277, 280, 282, 343, 347, 347, 347, 350, 374], "frequencies_at_zone_boundary_cm-1": {"q = (0, 1/2, 0)": [36, 36, 44, 44, 49, 49, 54, 54, 66, 66, 79, 79, 83, 83, 88, 88, 93, 93, 117, 117, 126, 126, 129, 129, 134, 134, 148, 148, 149, 149, 161, 161, 162, 162, 167, 167, 167, 167, 185, 185, 202, 202, 209, 209, 216, 216, 223, 223, 278, 278, 278, 278, 317, 317, 341, 341, 345, 345, 359, 359], "q = (1/2, 0, 1/2)": [38, 38, 53, 53, 62, 62, 85, 85, 85, 85, 88, 88, 94, 94, 95, 95, 99, 99, 102, 102, 118, 118, 125, 125, 138, 138, 150, 150, 151, 151, 154, 154, 158, 158, 170, 170, 173, 173, 175, 175, 196, 196, 206, 206, 211, 211, 238, 238, 275, 275, 279, 279, 281, 281, 344, 344, 345, 345, 374, 374], "q = (0, 1/2, 1/2)": [44, 44, 51, 51, 57, 57, 60, 60, 63, 63, 63, 63, 107, 107, 108, 108, 111, 111, 114, 114, 118, 118, 118, 118, 136, 136, 138, 138, 144, 144, 146, 146, 168, 168, 170, 170, 183, 183, 193, 193, 196, 196, 197, 197, 219, 219, 219, 219, 311, 311, 313, 313, 315, 315, 317, 317, 333, 333, 336, 336], "q = (0, 0, 1/2)": [47, 47, 57, 57, 58, 58, 60, 60, 62, 62, 77, 77, 86, 86, 88, 88, 103, 103, 119, 119, 126, 126, 128, 128, 136, 136, 138, 138, 144, 144, 156, 156, 166, 166, 170, 170, 173, 173, 187, 187, 194, 194, 209, 209, 211, 211, 228, 228, 277, 277, 313, 313, 315, 315, 321, 321, 340, 340, 351, 351], "q = (1/2, 1/2, 0)": [48, 48, 48, 48, 57, 57, 57, 57, 72, 72, 72, 72, 109, 109, 109, 109, 112, 112, 112, 112, 119, 119, 119, 119, 141, 141, 141, 141, 148, 148, 148, 148, 171, 171, 171, 171, 189, 189, 189, 189, 196, 196, 196, 196, 211, 211, 211, 211, 312, 312, 312, 312, 316, 316, 316, 316, 334, 334, 334, 334], "q = (1/2, 0, 0)": [48, 48, 57, 57, 59, 59, 65, 65, 67, 67, 80, 80, 85, 85, 88, 88, 108, 108, 118, 118, 128, 128, 131, 131, 136, 136, 138, 138, 150, 150, 156, 156, 170, 170, 172, 172, 175, 175, 190, 190, 194, 194, 205, 205, 208, 208, 218, 218, 277, 277, 316, 316, 316, 316, 320, 320, 339, 339, 350, 350], "q = (1/2, 1/2, 1/2)": [56, 56, 56, 56, 68, 68, 68, 68, 79, 79, 79, 79, 92, 92, 92, 92, 102, 102, 102, 102, 131, 131, 131, 131, 142, 142, 142, 142, 147, 147, 147, 147, 168, 168, 168, 168, 187, 187, 187, 187, 189, 189, 189, 189, 224, 224, 224, 224, 279, 279, 279, 279, 317, 317, 317, 317, 356, 356, 356, 356]}, "dispersion_cm-1": {"(ζ, 0, 0)": {"ζ = 0": [0, 0, 0, 33, 36, 38, 54, 58, 66, 77, 81, 89, 89, 90, 93, 96, 98, 104, 106, 115, 116, 118, 125, 138, 139, 144, 145, 150, 153, 155, 156, 157, 161, 165, 165, 167, 168, 171, 182, 187, 189, 200, 203, 206, 208, 220, 228, 231, 273, 276, 277, 280, 282, 320, 343, 347, 347, 349, 350, 374], "ζ = 1/4*": [32, 35, 39, 45, 47, 52, 59, 60, 78, 79, 80, 81, 85, 87, 87, 90, 95, 96, 116, 118, 122, 129, 132, 136, 138, 138, 142, 145, 147, 150, 161, 163, 164, 167, 170, 170, 170, 176, 178, 190, 191, 197, 203, 206, 211, 218, 220, 220, 275, 277, 289, 291, 296, 326, 339, 341, 341, 342, 347, 364], "ζ = 1/2": [48, 48, 57, 57, 59, 59, 65, 65, 67, 67, 80, 80, 85, 85, 88, 88, 108, 108, 118, 118, 128, 128, 131, 131, 136, 136, 138, 138, 150, 150, 156, 156, 170, 170, 172, 172, 175, 175, 190, 190, 194, 194, 205, 205, 208, 208, 218, 218, 277, 277, 316, 316, 316, 316, 320, 320, 339, 339, 350, 350]}, "(0, ζ, 0)": {"ζ = 0": [0, 0, 0, 33, 36, 38, 54, 58, 67, 77, 81, 89, 89, 90, 93, 96, 98, 104, 104, 115, 116, 118, 125, 138, 139, 144, 144, 145, 153, 153, 155, 156, 157, 161, 167, 167, 168, 171, 182, 187, 200, 203, 206, 208, 210, 212, 228, 231, 276, 277, 277, 279, 280, 317, 343, 347, 347, 347, 354, 374], "ζ = 1/4*": [24, 25, 36, 38, 39, 42, 55, 57, 62, 74, 78, 81, 84, 87, 89, 95, 97, 107, 114, 116, 118, 119, 122, 134, 137, 143, 145, 145, 151, 153, 157, 158, 161, 162, 166, 167, 169, 169, 183, 187, 201, 203, 207, 209, 211, 214, 224, 229, 277, 277, 279, 279, 290, 326, 339, 344, 346, 346, 354, 370], "ζ = 1/2": [36, 36, 44, 44, 49, 49, 54, 54, 66, 66, 79, 79, 83, 83, 88, 88, 93, 93, 117, 117, 126, 126, 129, 129, 134, 134, 148, 148, 149, 149, 161, 161, 162, 162, 167, 167, 167, 167, 185, 185, 202, 202, 209, 209, 216, 216, 223, 223, 278, 278, 278, 278, 317, 317, 341, 341, 345, 345, 359, 359]}, "(0, 0, ζ)": {"ζ = 0": [0, 0, 0, 33, 36, 38, 54, 58, 66, 77, 81, 89, 90, 91, 93, 96, 98, 104, 104, 115, 116, 118, 125, 138, 139, 144, 144, 145, 150, 153, 155, 156, 157, 165, 167, 167, 168, 169, 182, 182, 187, 200, 206, 208, 212, 227, 228, 231, 273, 276, 277, 280, 282, 318, 344, 347, 347, 350, 350, 374], "ζ = 1/4*": [32, 34, 40, 42, 47, 53, 57, 66, 72, 74, 76, 78, 81, 85, 87, 93, 96, 100, 110, 117, 121, 128, 131, 133, 136, 138, 144, 146, 148, 148, 149, 159, 164, 166, 168, 170, 171, 172, 182, 183, 191, 196, 205, 209, 218, 221, 221, 229, 275, 277, 288, 291, 296, 324, 337, 338, 341, 347, 349, 364], "ζ = 1/2": [47, 47, 57, 57, 58, 58, 60, 60, 62, 62, 77, 77, 86, 86, 88, 88, 103, 103, 119, 119, 126, 126, 128, 128, 136, 136, 138, 138, 144, 144, 156, 156, 166, 166, 170, 170, 173, 173, 187, 187, 194, 194, 209, 209, 211, 211, 228, 228, 277, 277, 313, 313, 315, 315, 321, 321, 340, 340, 351, 351]}}, "density_of_states": {"bin_width_cm-1": 20, "percent_of_modes": [0, 1, 9, 9, 8, 7, 10, 9, 10, 7, 7, 2, 0, 2, 5, 3, 4, 6, 1]}, "mean_frequency_cm-1": 168, "mean_frequency_by_element_cm-1": {"Sr": 116, "Si": 185, "O": 309}, "debye_temperature_of_the_mean_frequency_K": 322, "widest_gap_cm-1": 35, "branch_groups": [{"branches": 48, "range_cm-1": [0, 238], "kinetic_energy_percent": {"Sr": 74, "Si": 24}}, {"branches": 12, "range_cm-1": [273, 374], "kinetic_energy_percent": {"O": 94}}], "zero_point_energy_meV_per_atom": 31.3, "vibrational_free_energy_meV_per_atom": {"50 K": 31, "100 K": 26, "200 K": 6, "298 K": -26, "600 K": -164, "1000 K": -407}, "vibrational_entropy_J_per_K_mol_atoms": {"50 K": 4.5, "100 K": 12.7, "200 K": 26.0, "298 K": 35.0, "600 K": 51.8, "1000 K": 64.4}, "isochoric_heat_capacity_J_per_K_mol_atoms": {"50 K": 8.1, "100 K": 15.9, "200 K": 21.6, "298 K": 23.3, "600 K": 24.5, "1000 K": 24.8}, "isochoric_specific_heat_at_298_K_J_per_g_K": 0.38, "mean_on_site_force_constant_N_per_m": {"Sr": 82, "Si": 60, "O": 93}, "rms_displacement_along_one_axis_at_298_K_Å": {"Sr": 0.11, "Si": 0.108, "O": 0.09}, "rms_displacement_along_one_axis_at_0_K_Å": {"Sr": 0.046, "Si": 0.06, "O": 0.061}, "rms_displacement_by_axis_at_298_K_Å": {"Sr": {"a": 0.113, "b": 0.109, "c": 0.109}, "Si": {"a": 0.111, "b": 0.107, "c": 0.107}, "O": {"a": 0.09, "b": 0.09, "c": 0.091}}}, "ground_state": {"method": "r²SCAN+rVV10", "program": "dft", "energy_above_hull_meV_per_atom": 0, "magnetic_order": "none"}, "notes_on_the_results": {"notes": ["The optical frequencies at Γ are without the shift of the longitudinal modes, which takes none above the highest.", "The zone's boundary is listed only where a wave doubles the cell. The softest mode there has 95% of its kinetic energy on Sr. Sr moves furthest.", "The remaining notes are on the crystal's structure and ground state.", "In r²SCAN+rVV10, a gap as narrow as this crystal's is often half the real one, or less."]}, "run_times": {"this_property": ["r²SCAN+rVV10 single point, 81 runs: from 16 s (20 atoms, 128 k-points) to 2.3 min (40 atoms, 64 k-points) on 16 vCPUs (AMD EPYC), summing to 1.7 h.", "r²SCAN DFPT permittivity and Born charges with their ground state (20 atoms, 72 k-points, 576-point k-mesh for the density and further k-points of its own for the field's response): 4.7 min on 16 vCPUs (AMD EPYC).", "phonopy, phonon spectrum and thermal properties from given force constants (20 atoms): 3 s on 4 vCPUs (AMD EPYC).", "phonopy, phonon density of states from given force constants (20 atoms): 2 s on 4 vCPUs (AMD EPYC).", "phonopy, phonon dispersion from given force constants (20 atoms): 2 s on 4 vCPUs (AMD EPYC).", "Together these used 29 vCPU-hours."]}}